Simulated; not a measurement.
{"formula": "GaSe", "space_group": "P-6m2", "property": "spin–orbit splittings at the band edges", "method": {"name": "r²SCAN with spin–orbit coupling", "program": "dft", "known_error": "In our tests on 11 semiconductors with no atom heavier than tellurium, r²SCAN's split-off energies were typically 5% under the measured ones (in Carrier and Wei, arXiv:cond-mat/0403409), while its gaps are usually too narrow, and its spin splittings have had only one test against measurement (Sakano et al., arXiv:1205.3005)."}, "notes": ["The bands, and so the gap, were made self-consistent with spin–orbit coupling, with no atom moved.", "The remaining notes are on the crystal's structure and ground state.", "The gap in r²SCAN+rVV10 is typically 20 to 30% too narrow, by our tests."], "structure": {"cell": {"a": 3.755, "c": 16.064}, "sites": [["Ga", "2g", 0, 0, 0.0757], ["Ga", "2h", "1/3", "2/3", 0.4243], ["Se", "2g", 0, 0, 0.3523], ["Se", "2i", "2/3", "1/3", 0.1477]], "relaxed_in": "r²SCAN+rVV10", "starting_structure": "a measured one from the Crystallography Open Database"}, "values": {"r²SCAN_gap_without_the_coupling_eV": 1.46, "r²SCAN_gap_with_the_coupling_eV": 1.44, "valence_top_at": "Γ", "conduction_bottom_at": "Γ", "valence_spin_splitting_meV": 0, "valence_spin_splitting_coefficient_α_eV_Å": "under 0.05", "conduction_spin_splitting_meV": 0, "conduction_spin_splitting_coefficient_α_eV_Å": "under 0.05"}, "measured": ["Measured: band gap 1.99 eV (band-edge photoluminescence peak).", "Measured: band gap 1.96 eV (2H epsilon layered hexagonal, 300 K, photoconductivity spectroscopy).", "Measured: band gap 2.0 eV (300 K)."], "ground_state": {"method": "r²SCAN+rVV10", "program": "dft", "energy_above_hull_meV_per_atom": 0, "magnetic_order": "none"}, "notes_on_the_results": {"notes": ["Without the coupling, neither edge is a threefold level that lies clear of the other bands, so no split-off energy is given.", "Spins at the valence edge: the band's two branches lie within 1 meV of each other. Near Γ they have no splitting that is linear in k, or one with a coefficient under 0.05 eV Å.", "Spins at the conduction edge: the band's two branches lie within 1 meV of each other. Near Γ they have no splitting that is linear in k, or one with a coefficient under 0.05 eV Å."]}, "run_times": {"this_property": ["r²SCAN single point, 2 runs (8 atoms): 8 s (72 k-points) and 14 s (300 k-points) on 4 vCPUs (Intel Xeon).", "r²SCAN single point with band energies, 2 runs (8 atoms, 72 k-points): 7 s (bands at 3 k-points) and 26 s (bands at 56 k-points) on 4 vCPUs (Intel Xeon).", "r²SCAN+SOC single point with band energies (8 atoms, 72 k-points, with a search for the band edges): 83 s on 16 vCPUs (AMD EPYC).", "Together these used 26 vCPU-minutes."]}}